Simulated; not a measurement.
{"formula": "Cs2AgCdCl5", "space_group": "Cmc2_1", "property": "spin–orbit splittings at the band edges", "method": {"name": "r²SCAN with spin–orbit coupling", "program": "dft", "known_error": "In our tests on 11 semiconductors with no atom heavier than tellurium, r²SCAN's split-off energies were typically 5% under the measured ones (in Carrier and Wei, arXiv:cond-mat/0403409), while its gaps are usually too narrow, and its spin splittings have had only one test against measurement (Sakano et al., arXiv:1205.3005)."}, "notes": ["The bands, and so the gap, were made self-consistent with spin–orbit coupling, with no atom moved.", "Coordinates of k are in the reciprocal axes of the conventional cell.", "The remaining notes are on the crystal's structure and ground state.", "r²SCAN+rVV10 puts Cu's and Ag's filled d levels too high, so such a compound's gap is typically 1 to 2 eV too narrow, and can close."], "structure": {"cell": {"a": 4.166, "b": 19.538, "c": 13.625}, "sites": [["Cs", "4a", 0, 0.1136, 0], ["Cs", "4a", 0, 0.1359, 0.3847], ["Ag", "4a", 0, 0.4492, 0.2452], ["Cd", "4a", 0, 0.2076, 0.6755], ["Cl", "4a", 0, 0.0747, 0.6406], ["Cl", "4a", 0, 0.2854, 0.0503], ["Cl", "4a", 0, 0.3093, 0.3063], ["Cl", "4a", 0, 0.337, 0.69], ["Cl", "4a", 0, 0.5038, 0.407]], "relaxed_in": "r²SCAN+rVV10", "starting_structure": "a calculated one from the Alexandria database"}, "values": {"r²SCAN_gap_without_the_coupling_eV": 2.94, "r²SCAN_gap_with_the_coupling_eV": 2.88, "valence_top_at": "near k = (0.07, 0.99, 0)", "conduction_bottom_at": "Γ", "valence_spin_splitting_meV": 84, "valence_spin_splitting_coefficient_α_eV_Å": 0.49, "conduction_spin_splitting_meV": 0, "conduction_spin_splitting_coefficient_α_eV_Å": "under 0.05"}, "ground_state": {"method": "r²SCAN+rVV10", "program": "dft", "energy_above_hull_meV_per_atom": 48, "magnetic_order": "none"}, "notes_on_the_results": {"notes": ["Without the coupling, neither edge is a threefold level that lies clear of the other bands, so no split-off energy is given.", "Spins at the valence edge: the band's two branches lie 84 meV apart. The edge lies 0.105 Å⁻¹ from the zone-boundary point k = (0, 1, 0), where time reversal makes them meet, and 28 meV higher than the band there. Near that point they part by 2αk, with a linear coefficient α of 0.49 eV Å along [1 0 0] and next to nothing across it. The spins keep mostly to one axis, along [0 1 0]. Their component along it makes up 100% of their squared length, with each direction of k weighted by its splitting squared. Rashba's pattern makes up 50% of the spins' squared length, with the same weights.", "Spins at the conduction edge: the band's two branches lie within 1 meV of each other. Near Γ they have no splitting that is linear in k, or one with a coefficient under 0.05 eV Å. The fit gives about 0.006, which is too small to be resolved here."]}, "run_times": {"this_property": ["r²SCAN single point, 2 runs (18 atoms): 21 s (20 k-points) and 72 s (80 k-points) on 4 vCPUs (Intel Xeon).", "r²SCAN single point with band energies (18 atoms, 20 k-points, bands at 54 k-points): 27 s on 16 vCPUs (Intel Xeon).", "r²SCAN single point with band energies (18 atoms, 20 k-points, bands at 11 k-points): 33 s on 4 vCPUs (Intel Xeon).", "r²SCAN+SOC single point with band energies (18 atoms, 20 k-points, with a search for the band edges over many further k-points): 2.9 min on 16 vCPUs (Intel Xeon).", "Together these used 62 vCPU-minutes."]}}